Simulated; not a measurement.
{"formula": "Bi2Sn4Se7", "space_group": "C2/m", "property": "electric field gradients and quadrupole couplings", "method": {"name": "r²SCAN+rVV10", "program": "dft", "known_error": "In our tests on 74 crystals, 83 quadrupole couplings of various elements lay typically 10% from the measured ones, and within 25% four times in five, though small ones can be far off."}, "notes": ["The gradients are for atoms at rest. Vzz is the tensor's principal value of largest size. A coupling is the size of eQVzz/h, for the isotope's tabulated quadrupole moment Q (Stone, IAEA, INDC(NDS)-0833, 2021, and for Bi arXiv:2503.19488). A site's number counts its element's sites in the structure's order. The gradients are calculated with harder PAW data than usual, which can change the gradients at elements other than Bi by about a tenth.", "Spin–orbit coupling is left out, which can move the gradients at and beside Bi and Sn. In our tests it moved some heavy elements' by next to nothing, and Bi's in Bi₂Se₃ by over half."], "caution": "Some of these results are doubtful; see the notes after them.", "structure": {"cell": {"a": 13.391, "b": 5.937, "c": 9.414, "beta": 98.72}, "sites": [["Bi", "4i", 0.2109, 0, 0.1452], ["Sn", "4i", 0.0744, 0, 0.7337], ["Sn", "4i", 0.3586, 0, 0.5577], ["Se", "2a", 0, 0, 0], ["Se", "4i", 0.1475, 0, 0.4314], ["Se", "4i", 0.2819, 0, 0.8661], ["Se", "4i", 0.4202, 0, 0.2858]], "relaxed_in": "r²SCAN+rVV10", "starting_structure": "a calculated one from the Materials Project"}, "values": {"sites": {"Bi": {"Vzz_1e21_V_per_m2": 4.79, "asymmetry": 0.21, "Vzz_axis": "along b (towards a neighbouring Se)", "isotope": "209Bi", "quadrupole_coupling_size_MHz": 48.9, "highest_NQR_line_MHz": 8.12}, "Sn1": {"Vzz_1e21_V_per_m2": -2.01, "asymmetry": 0.38}, "Sn2": {"Vzz_1e21_V_per_m2": -4.73, "asymmetry": 0.2}, "Se1": {"Vzz_1e21_V_per_m2": -29.9, "asymmetry": 0.1}, "Se2": {"Vzz_1e21_V_per_m2": -2.49, "asymmetry": 0.29}, "Se3": {"Vzz_1e21_V_per_m2": 11.8, "asymmetry": 0.99}, "Se4": {"Vzz_1e21_V_per_m2": -7.05, "asymmetry": 0.57}}}, "ground_state": {"method": "r²SCAN+rVV10", "program": "dft", "energy_above_hull_meV_per_atom": 58, "magnetic_order": "none"}, "notes_on_the_results": {"notes": ["At Bi, a coarser mesh of k-points changes the gradient by 18%.", "By Löwdin's projections, Bi's p orbital along the axis of Vzz holds 0.77 electrons, and the two across it 0.78 each on average. These counts move charge from anions to cations, so they compare only between sites with like neighbours, and to about 0.03 electron. In our tests an imbalance of under 0.2 electron followed the gradient poorly.", "At Sn1, Sn2, Se1, Se2, Se3 and Se4, a coarser mesh of k-points may change the gradient by up to a quarter, or by 0.04 × 10²¹ V/m² where it is small.", "Where the asymmetry is near 1, Vzz's sign and axis say little.", "The remaining notes are on the crystal's structure and ground state.", "The ground state's bands, in r²SCAN+rVV10, touch or overlap only slightly, and that functional can close a real gap."]}, "run_times": {"this_property": ["r²SCAN+rVV10 single point with electric field gradients, 2 runs (13 atoms, 800 eV cutoff): 80 s (240 k-points) and 1.7 min (576 k-points) on 16 vCPUs (AMD EPYC).", "r²SCAN+rVV10 single point (13 atoms, 240 k-points): 31 s on 16 vCPUs (AMD EPYC).", "Together these used 57 vCPU-minutes."]}}